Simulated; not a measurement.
{"formula": "Sn4SbTe7", "space_group": "P-3m1", "property": "optical response and colour of a metal", "method": {"name": "r²SCAN+rVV10", "program": "dft", "known_error": "In our tests on 21 metals, its reflectance near 633 nm missed the measured one by 4 percentage points in the median, but by 19 to 28 in copper, TiN and AuAl₂, and in an earlier test by 38 in VN."}, "notes": ["The spectrum is that of independent particles, without local fields or spin–orbit coupling. The free electrons' damping isn't calculated, but taken as 0.1 eV. The transitions between bands are smeared by 0.1 eV, and their lifetimes, which would smooth peaks and dips, are left out.", "A reflectance is a flat surface's at normal incidence, and the colour is that of its mirror reflection in daylight. They and ε are means over polarisations. The film is free-standing and has that mean ε, and the sunlight is AM1.5G. The sphere is far smaller than the wavelength, and a value for a range is a mean over photon energy.", "Local fields would change ε most for light polarised perpendicular to its layers.", "The lowest plasmon is taken as the first energy at which ε₁ rises through zero with an ε₂ under 2, or under 5 if that zero is sharp. The strongest peak of energy loss can lie far higher. Over 8 eV ε₁ often grazes zero, so the plasmon can be many eV wide, and another zero could have counted. Its energy hasn't been tested against measurement."], "structure": {"cell": {"a": 4.264, "c": 24.431}, "sites": [["Sn", "2d", "1/3", "2/3", 0.1653], ["Sn", "2d", "1/3", "2/3", 0.4207], ["Sb", "1a", 0, 0, 0], ["Te", "1b", 0, 0, 0.5], ["Te", "2c", 0, 0, 0.2318], ["Te", "2d", "1/3", "2/3", 0.6467], ["Te", "2d", "1/3", "2/3", 0.9248]], "relaxed_in": "r²SCAN+rVV10", "starting_structure": "a calculated one from the Alexandria database"}, "values": {"unscreened_plasma_energy_of_free_electrons_eV": 2.57, "least_unscreened_plasma_energy_over_polarisations_eV": 2.13, "polarisation_of_plasmon_and_onset": "across c", "lowest_plasmon_eV": 15.59, "interband_onset_eV": null, "reflectance_percent": {"450 nm": 57, "550 nm": 57, "633 nm": 58, "650 nm": 58}, "permittivity_at_633_nm": {"ε1": 9.8, "ε2": 31}, "interband_ε2": {"0.5 eV": 55, "0.75 eV": 23, "1 eV": 9.8, "1.25 eV": 9.8, "1.5 eV": 15, "2 eV": 31, "3 eV": 21, "5 eV": 4.5}, "colour_CIELAB": {"L*": 80, "a*": 1, "b*": 0, "C*": 1}, "sunlight_absorbed_by_an_opaque_piece_percent": 45, "daylight_through_a_10_nm_film_percent": 15, "width_of_hyperbolic_range_eV": 0.0, "absorption_of_a_small_sphere_in_water_um2_per_um3": {"400 to 700 nm": 10, "700 to 1350 nm": 4.3}, "mean_interband_ε2_from_800_to_2500_nm": 18}, "ground_state": {"method": "r²SCAN+rVV10", "program": "dft", "energy_above_hull_meV_per_atom": 5, "magnetic_order": "none"}, "notes_on_the_results": {"notes": ["The free electrons' plasma energy is 2.57 eV (2.8 across c and 2.1 along c). The plasmon is given for light polarised across c, where the crystal conducts best. That polarisation's ε₁ first rises through zero at 1.00 eV, but with an ε₂ of 8.3 that is too damped to count as a plasmon. The lowest zero that is sharp, or has little loss, is the plasmon at 15.59 eV.", "Up to 8 eV, the mean ε₂ of the transitions between bands has local peaks of 31 at 1.9 eV and 6.1 at 7.0 eV. For light polarised across c, the ε₂ of the transitions between bands is already over 1 at 0.3 eV, the lowest energy that is looked at, so no onset is given. A clear window, in which it stays under 1 just above the plasmon, is looked for only where the plasmon lies under 5 eV.", "At 633 nm, depending on the polarisation, it reflects 57% across c and 60% along c, a contrast of 3 points.", "Between 0.5 and 5 eV, a small sphere of it in water absorbs with its most prominent peak at 0.97 eV, where its cross-section for each volume is 9.5 μm² per μm³ and ε is −2.7 + 8.8i for the polarisation that absorbs most. By 5 eV that cross-section has risen further, to 119. The sphere's plasmon needs ε₁ near −3.5 and a small ε₂.", "From 2.47 eV to 2.77 eV, ε₁ is negative for one polarisation and positive for another, and that is the widest of several such stretches. But to count as hyperbolic it has to be larger in size than ε₂ in both, and no such range is 0.05 eV wide. Within that stretch it comes nearest at 2.68 eV, where ε is −2.0 + 20i across c and 2.2 + 27i along c."]}, "run_times": {"this_property": ["r²SCAN+rVV10 single point with independent-particle optics (12 atoms, 200 k-points, 196 bands, k·p interpolation between the k-points): 44 s on 16 vCPUs (AMD EPYC)."]}}